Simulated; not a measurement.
{"formula": "BaLaGa4", "space_group": "Immm", "property": "electric field gradients and quadrupole couplings", "method": {"name": "r²SCAN", "program": "dft", "known_error": "In our tests on 74 crystals, 83 quadrupole couplings of various elements lay typically 10% from the measured ones, and within 25% four times in five, though small ones can be far off."}, "notes": ["The gradients are for atoms at rest. Vzz is the tensor's principal value of largest size. A coupling is the size of eQVzz/h, for the isotope's tabulated quadrupole moment Q (Stone, IAEA, INDC(NDS)-0833, 2021)."], "caution": "Some of these results are doubtful; see the notes after them.", "structure": {"cell": {"a": 4.317, "b": 7.62, "c": 9.55}, "sites": [["Ba", "2a", 0, 0, 0], ["La", "2c", 0.5, 0.5, 0], ["Ga", "8l", 0, 0.333, 0.2369]], "relaxed_in": "r²SCAN", "starting_structure": "a calculated one from the Alexandria database"}, "values": {"sites": {"Ba": {"Vzz_1e21_V_per_m2": 6.03, "asymmetry": 0.7, "isotope": "137Ba", "quadrupole_coupling_size_MHz": 34.4, "highest_NQR_line_MHz": 18.5}, "La": {"Vzz_1e21_V_per_m2": -5.14, "asymmetry": 0.33, "isotope": "139La", "quadrupole_coupling_size_MHz": 25.6, "highest_NQR_line_MHz": 5.43}, "Ga": {"Vzz_1e21_V_per_m2": 1.76, "asymmetry": 0.77, "Vzz_axis": "at 83° to its shortest bond (to Ga)", "isotope": "69Ga", "quadrupole_coupling_size_MHz": 7.29, "highest_NQR_line_MHz": 3.99}}}, "ground_state": {"method": "r²SCAN", "program": "dft", "energy_above_hull_meV_per_atom": 47, "magnetic_order": "none"}, "notes_on_the_results": {"notes": ["By Löwdin's projections, Ga's p orbital along the axis of Vzz holds 0.79 electrons, and the two across it 0.76 each on average. These counts move charge from anions to cations, so they compare only between sites with like neighbours, and to about 0.03 electron. In our tests an imbalance of under 0.2 electron followed the gradient poorly.", "At Ba and La, a coarser mesh of k-points may change the gradient by up to a quarter, or by 0.04 × 10²¹ V/m² where it is small."]}, "run_times": {"this_property": ["r²SCAN single point with electric field gradients (6 atoms, 2,700 k-points): 37 s on 16 vCPUs (Intel Xeon).", "r²SCAN single point with electric field gradients (6 atoms, 1,215 k-points): 33 s on 4 vCPUs (Intel Xeon).", "r²SCAN single point (6 atoms, 576 k-points): 17 s on 4 vCPUs (Intel Xeon).", "Together these used 13 vCPU-minutes."]}}